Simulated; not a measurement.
{"formula": "Sr3Rh4Sn13", "space_group": "Pm-3n", "property": "vacancy", "of": {"defect": "Sn vacancy", "site": ["Sn", "2a", 0, 0, 0], "charge": 0}, "method": {"name": "r²SCAN supercell, relaxed in a fixed cell", "program": "dft", "known_error": "In 25 pure metals the vacancy's energy was 0.3 eV from the measured one on average and up to 1.1 eV off; no alloy or metallic compound was checked, and of magnetic compounds only two oxides, whose O vacancies were 0.3 and 0.9 eV too high."}, "notes": ["It is in a supercell of 80 atoms that repeats every 14.0 Å.", "An element's sites are numbered in the order in which the structure lists them.", "The values leave out spin–orbit coupling."], "structure": {"cell": {"a": 9.865}, "sites": [["Sr", "6c", 0.25, 0, 0.5], ["Rh", "8e", 0.25, 0.25, 0.25], ["Sn", "2a", 0, 0, 0], ["Sn", "24k", 0, 0.1535, 0.2993]], "relaxed_in": "r²SCAN", "starting_structure": "a measured one from the Crystallography Open Database"}, "values": {"formation_energy_with_its_atom_put_in_its_element_eV": -0.02, "the_same_with_no_atom_moved_eV": 0.05, "element_as": "grey Sn (space group Fd-3m)", "change_of_net_moment_muB": 0.0}, "ground_state": {"method": "r²SCAN", "program": "dft", "energy_above_hull_meV_per_atom": 5, "magnetic_order": "none"}, "notes_on_the_results": {"notes": ["Of the sites that DFT relaxed, the cheapest is Sn1. Since its energy is below zero, the perfect crystal would give up some Sn to the element.", "Relaxing moves the nearest atoms: 12 Sn by 0.06 Å outwards.", "A learned potential (PET-OMat) gave DFT its first guess, and found no other low minimum by pushing the atoms around this vacancy. A further site was relaxed only with that potential, which puts Sn2 higher, though it can misrank them."]}, "run_times": {"this_property": ["The learned potential PET-OMat, relaxations of a supercell with a vacancy (79 atoms, 2 defect positions): 31 s on 16 vCPUs (Intel Xeon).", "r²SCAN relaxation in a fixed cell, 2 runs (2×2×2 k-mesh): 29 s (80 atoms, 4 steps) and 30 s (79 atoms, 5 steps) on 16 vCPUs (AMD EPYC).", "r²SCAN single point, 5 runs: from 17 s (79 atoms, 2×2×2 k-mesh) to 2.2 min (79 atoms, 5×5×5 k-mesh) on 16 vCPUs (AMD EPYC), summing to 4.7 min.", "r²SCAN single point (40 atoms, 16 k-points): 29 s on 4 vCPUs (AMD EPYC).", "Together these used 1.7 vCPU-hours.", "Its runs, timed or not, include those on the perfect crystal, but not any shared ones behind its element's energy."]}}